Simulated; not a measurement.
{"formula": "NbIr", "space_group": "P4/mmm", "property": "the elastic constants, and the bulk, shear and Young's moduli", "method": {"name": "small strains, starting from the crystal as relaxed in AM05", "program": "VASP 6.6.1", "run_in": "AM05", "as_run": ["VASP strained the relaxed crystal, in AM05."], "in_general": "The cell is strained slightly along each independent direction, its atoms are relaxed, and the elastic constants are read from the stresses, in the ground state's own method and magnetic order. The moduli are Hill's means for a dense polycrystal at 0 K. They say how a perfect crystal gives at first, and nothing of when it yields or breaks. Our DFT code, VASP or ABINIT gives the forces and stresses, and our own scripts fit the constants to them. Outside our DFT code they also relax the atoms, and they correct VASP's stress for its cutoff."}, "notes": ["VASP strained the relaxed crystal, in AM05."], "structure": {"cell": {"a": 2.835, "c": 3.85}, "sites": [["Nb", "1a", 0, 0, 0], ["Ir", "1d", 0.5, 0.5, 0.5]], "relaxed_in": "AM05", "starting_structure": "a measured one from the Crystallography Open Database"}, "values": {"bulk_modulus_in_GPa": 285, "shear_modulus_in_GPa": 118, "Young's_modulus_in_GPa": 310}, "notes_on_the_results": {"notes": ["Elastic constants in GPa (atoms relaxed under strains of about 2%, x along a and y in the plane of a and b): C₁₁ = 479, C₁₂ = 144, C₁₃ = 212, C₃₃ = 477, C₄₄ = 150, C₆₆ = 52.6.", "A polycrystal, by Hill's mean: bulk modulus 285 GPa, shear modulus 118 GPa, Young's modulus 310 GPa, Poisson's ratio 0.32."]}, "run_times": {"this_calculation": ["The learned potential PET-OMat, finite-difference Hessian to precondition DFT's relaxation, 4 runs (2 atoms): 1 to 2 s each on 4 vCPUs (Intel Xeon), summing to 7 s.", "VASP, AM05 relaxation in a fixed cell for the elastic constants, 4 runs (2 atoms, 17,661 k-points, 1 step): 2.9 to 16 min each on 16 vCPUs, summing to 38 min.", "Together these used 10 vCPU-hours."]}}